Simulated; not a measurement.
{"formula": "Sr2BN2F", "space_group": "Pnma", "property": "point defect", "of": {"defect": "C on N's site", "site": ["N", "4c", 0.1472, 0.25, 0.9337]}, "method": {"name": "DD-RSH-CAM supercell at one k-point, with the atoms held where r²SCAN left them after a search in PBEsol, and corrected for its size", "program": "VASP 6.6.1, with our DFT code for the band gap and the permittivities, and pydefect 0.10.1 for the correction", "known_error": "Four deep acceptors' levels were 0.4 to 1.2 eV deeper than measured."}, "notes": ["Each charge's spin was chosen at a k-point that splits degenerate levels, and in PBEsol unless another came close there, so a higher one may be the true one. Only the nearest neighbours are listed, so longer bonds may be left out.", "In our tests on seven alkali halides, DD-RSH-CAM's gap was within 0.45 eV of the measured one in five, and 0.8 and 1.3 eV too wide in the two fluorides. So this gap may be too wide, and levels may lie nearer one edge or both than is given.", "The remaining notes are on the crystal's structure and ground state.", "The gap in r²SCAN is typically 20 to 30% too narrow, by our tests."], "caution": "Some of these results are doubtful; see the notes after them.", "structure": {"cell": {"a": 9.865, "b": 3.908, "c": 10.197}, "sites": [["Sr", "4c", 0.0262, 0.25, 0.1616], ["Sr", "4c", 0.1767, 0.25, 0.5201], ["B", "4c", 0.2289, 0.25, 0.8276], ["N", "4c", 0.1472, 0.25, 0.9337], ["N", "4c", 0.3173, 0.25, 0.7293], ["F", "4c", 0.4538, 0.25, 0.1005]], "relaxed_in": "r²SCAN", "starting_structure": "a measured one from the Crystallography Open Database"}, "values": {"host_band_gap_eV": 5.01, "stable_charges": [1, 0, -1], "transition_levels": [{"charges": "+1/0", "above_valence_band_eV": 1.4, "below_conduction_band_eV": 3.61}, {"charges": "0/-1", "above_valence_band_eV": 2.53, "below_conduction_band_eV": 2.48}]}, "ground_state": {"method": "r²SCAN", "program": "our DFT code", "energy_above_hull_meV_per_atom": 0, "magnetic_order": "none"}, "notes_on_the_results": {"notes": ["Charges from +1 to −1 were calculated, in a supercell of 72 atoms whose images lie 9.9 Å apart. There, at one mean-value k-point, away from Γ, VASP relaxed ten defect structures with PBEsol, and then, with r²SCAN, the best at each charge that the defect held. A relaxation stops, often at its first step in the second functional, once it is predicted to gain under 4 meV more in the first or 8 meV in the second, and that gain is counted. One that runs out of steps may have up to 50 meV left. The size correction (after Kumagai and Oba) uses a static permittivity of 9.4 to 10.4 by axis. Of two sites it is on the one that is lowest at a charge of −1, by 0.06 eV in PBEsol. Its other charges were started only there, and on another site its levels may differ.", "VASP then ran DD-RSH-CAM on three of the defect's structures and on the perfect cell, with the atoms held. Those are the states that were stable in r²SCAN or might become so, and the hybrid hasn't tested any other charge. The valence-band top is the perfect cell's highest level, moved by r²SCAN's step from its k-point to the true top, and the gap of 5.0 eV is DD-RSH-CAM's by our DFT code. DD-RSH-CAM's share of exact exchange falls from 100% at short range to 30% at long range, which is the inverse of the crystal's electronic permittivity, and is half way between at 0.4 Å.", "As the Fermi level rises through the gap, the defect's charge goes from +1 to 0, then −1. (+1/0) lies 1.40 eV above the valence-band top and 3.61 eV below the conduction-band bottom. (0/−1) lies 2.53 eV above the valence-band top and 2.48 eV below the conduction-band bottom.", "Counting from the valence-band top, the study from r²SCAN's energies, in HSE06's gap of 3.7 eV, has (+1/0) at 0.60 eV; (0/−1) at 1.66 eV. That puts (+1/0) 3.14 eV and (0/−1) 2.08 eV below HSE06's conduction-band bottom.", "At a charge of −1, it has 1 B at 1.43 Å, where N had 1 B at 1.35 Å. At a charge of 0, with one unpaired electron and 79% of the atoms' spin on one C and one N, it has 1 B at 1.45 Å, where N had 1 B at 1.35 Å. At a charge of +1, with two unpaired electrons and 80% of the atoms' spin on one C and one N, it has 1 B at 1.46 Å, where N had 1 B at 1.35 Å.", "At a charge of +1, DD-RSH-CAM leaves a force of 1.1 eV/Å, net of any in the perfect cell, on an atom, so that state might gain up to some tenths of an eV by relaxing."]}, "run_times": {"this_property": ["Our DFT code, r²SCAN DFPT permittivity and Born charges with their ground state (24 atoms, 24 k-points, further k-points of its own for the field's response): 21 s on 16 vCPUs (AMD EPYC).", "Our DFT code, RPA@r²SCAN dielectric matrix at one q-point with its ground state (24 atoms, 2 k-points, 1,640 empty bands, 150 eV screening cutoff): 60 s on 16 vCPUs (AMD EPYC).", "Our DFT code, DD-RSH-CAM single point (24 atoms, 12 k-points): 61 s on 16 vCPUs (AMD EPYC).", "Our DFT code, r²SCAN single point (24 atoms, 24 k-points): 14 s on 4 vCPUs (AMD EPYC).", "Our DFT code, HSE06 single point (24 atoms, 12 k-points): 58 s on 16 vCPUs (AMD EPYC).", "Our DFT code, r²SCAN single point with band energies (24 atoms, 48 k-points, bands at 4 k-points): 24 s on 4 vCPUs (AMD EPYC).", "Our DFT code, r²SCAN DFPT Γ-point phonons, permittivity and Born charges with their ground state (24 atoms, 24 k-points, further k-points of its own for the field's response): 51 s on 16 vCPUs (AMD EPYC).", "pydefect, finite-size charge corrections, 12 runs: 2 to 3 s each on 4 vCPUs (AMD EPYC), summing to 28 s.", "Its runs, timed or not, include those on the perfect crystal, and the semilocal search for the defect's structures."]}}